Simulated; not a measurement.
{"material": "amorphous Hf₀.₆Al₀.₄O₁.₈ on Ge", "family": "amorphous insulators on silicon, germanium and other cubic channels", "design": {"channel": "Ge", "host": "Hf", "guest": "Al", "share": 0.4, "nitrogen": 0}, "what": "one cell of amorphous Hf₀.₆Al₀.₄O₁.₈", "formula": "Al16Hf24O72", "method": "Quenched from the melt with the learned potential PET-MAD, which also gave the vibrations, and relaxed with its cell in r²SCAN (our DFT code). The gap with vibrations is from one snapshot, so its difference from the gap at rest is noisy. A gap is at Γ. It passes over one filled level for every 20 anions, and up to as many empty ones that are spread over fewer than ten atoms. The optical permittivity is from r²SCAN in VASP.", "check_against_measurements": {"summary": "This method failed its check, against internal photoemission from one group on 12 channels and photoemission from seven groups on silicon. Between channels, a change in the insulator's conduction edge over the channel's valence edge was 0.68 eV off (root mean square), where 0.5 was allowed and predicting no change gives 0.70. A change of insulator was 0.69 eV off for electrons, against 0.64, and 0.87 for holes, against 0.92. Without silica, both were about twice as far off as predicting no change. Against internal photoemission, the conduction edges of insulators other than silica lay 0.5 eV too low on silicon, on average, and 0.5 eV too high on germanium. Barriers for holes were 0.7 eV too high on average, and Al₂O₃'s and HfO₂'s on silicon 0.9 to 2.3 eV too high. Nine of the alloy channels weren't compared, SiGe among them. The channel's gap, which the barrier for electrons subtracts, is unchecked, as are the density, the permittivity and the bonds.", "properties": {}}, "caveats": ["By our own rule, a cell is partly crystallised if its cations' strongest Bragg peak is over half a perfect crystal's. Glassy ones have 0.15 to 0.4 of it, and some lie between.", "The hybrid's gaps of these glasses can miss those of real films by about 2 eV either way. Silica's is 9.9 eV against a measured 8.9 (Afanas'ev and Stesmans, 2000)."], "quench_ps": 14.4, "partly_crystallised": false, "density_g_cm3": 6.676, "optical_permittivity_zz": 3.473, "gap_ev": {"r2scan": 4.869, "hse06": 5.969, "dielectric_dependent_pbe0": 7.09, "dielectric_dependent_pbe0_with_vibrations": 6.767}, "cations": {"Al": {"anions_around": 4.375, "median_bond_angstrom": 1.807}, "Hf": {"anions_around": 6.208, "median_bond_angstrom": 2.097}}, "largest_force_left_ev_angstrom": 0.031, "structure_from_learned_potential": {"lattice_angstrom": [[11.386, 0.0, 0.0], [0.0, 11.386, 0.0], [0.0, 0.0, 11.386]], "sites_fractional": [["Hf", 0.1745, 0.2236, 0.8681], ["Al", 0.9254, 0.383, 0.264], ["O", 0.4744, 0.7899, 0.0786], ["Hf", 0.5963, 0.7125, 0.39], ["O", 0.3038, 0.2983, 0.477], ["O", 0.453, 0.505, 0.6412], ["Hf", 0.9611, 0.0577, 0.8353], ["Hf", 0.667, 0.0001, 0.8987], ["Hf", 0.6506, 0.4411, 0.307], ["O", 0.9221, 0.3889, 0.1115], ["Hf", 0.9268, 0.6954, 0.3113], ["O", 0.1495, 0.5143, 0.465], ["O", 0.1156, 0.0992, 0.7393], ["O", 0.3211, 0.6755, 0.2262], ["O", 0.0574, 0.5547, 0.0173], ["O", 0.4801, 0.8409, 0.3435], ["O", 0.6962, 0.2425, 0.0915], ["O", 0.1851, 0.2779, 0.0366], ["O", 0.0987, 0.6566, 0.2727], ["Hf", 0.7778, 0.3138, 0.5138], ["O", 0.3498, 0.0134, 0.3549], ["O", 0.2693, 0.454, 0.1839], ["O", 0.5119, 0.9683, 0.5942], ["Hf", 0.5687, 0.3731, 0.0486], ["O", 0.9813, 0.9065, 0.9128], ["Hf", 0.024, 0.5587, 0.5818], ["O", 0.1308, 0.0615, 0.9903], ["O", 0.3606, 0.5082, 0.3813], ["O", 0.4302, 0.2538, 0.0482], ["O", 0.8743, 0.6708, 0.9108], ["O", 0.9466, 0.8815, 0.3349], ["Hf", 0.1702, 0.6653, 0.1024], ["Hf", 0.7102, 0.7274, 0.865], ["Al", 0.4284, 0.0935, 0.9947], ["O", 0.9611, 0.6825, 0.4897], ["O", 0.1405, 0.6462, 0.7014], ["Hf", 0.5058, 0.6613, 0.6782], ["Hf", 0.8447, 0.55, 0.0638], ["O", 0.9384, 0.1605, 0.1258], ["Al", 0.3933, 0.1256, 0.261], ["Al", 0.6561, 0.9032, 0.6043], ["Hf", 0.8084, 0.4712, 0.7548], ["O", 0.6796, 0.8802, 0.7566], ["O", 0.3742, 0.7197, 0.5054], ["O", 0.2607, 0.8388, 0.0623], ["O", 0.8039, 0.1081, 0.9082], ["Al", 0.5497, 0.6537, 0.0876], ["O", 0.4552, 0.962, 0.8769], ["O", 0.6353, 0.5502, 0.4415], ["Hf", 0.4496, 0.3755, 0.5274], ["Al", 0.3084, 0.3212, 0.1143], ["O", 0.0601, 0.3196, 0.3031], ["O", 0.4705, 0.2554, 0.6622], ["O", 0.7489, 0.7707, 0.3391], ["Al", 0.6472, 0.1136, 0.1741], ["Al", 0.8986, 0.0309, 0.5475], ["O", 0.8786, 0.5317, 0.277], ["Al", 0.1327, 0.9033, 0.977], ["Hf", 0.1301, 0.539, 0.857], ["O", 0.6817, 0.6387, 0.0144], ["Al", 0.4105, 0.5273, 0.2219], ["O", 0.5378, 0.1556, 0.2681], ["O", 0.9807, 0.5098, 0.7558], ["O", 0.8988, 0.9959, 0.6928], ["O", 0.7413, 0.0156, 0.2397], ["O", 0.2018, 0.8714, 0.5958], ["O", 0.4625, 0.526, 0.0629], ["O", 0.2212, 0.8387, 0.3656], ["O", 0.9929, 0.2333, 0.8852], ["O", 0.6041, 0.3267, 0.4597], ["Hf", 0.3785, 0.796, 0.9161], ["Al", 0.0894, 0.9357, 0.3625], ["O", 0.2573, 0.6424, 0.9375], ["O", 0.88, 0.4479, 0.571], ["O", 0.058, 0.7928, 0.0642], ["O", 0.7971, 0.3338, 0.3375], ["O", 0.0516, 0.0153, 0.497], ["Hf", 0.8566, 0.2603, 0.0092], ["O", 0.5288, 0.704, 0.8561], ["Al", 0.5929, 0.278, 0.7596], ["Al", 0.1581, 0.021, 0.6137], ["O", 0.8152, 0.4237, 0.9214], ["Al", 0.9079, 0.7987, 0.0065], ["O", 0.3415, 0.1483, 0.8635], ["Al", 0.7928, 0.9214, 0.3408], ["O", 0.579, 0.0584, 0.0381], ["O", 0.3666, 0.7545, 0.7328], ["O", 0.8644, 0.1743, 0.5223], ["O", 0.768, 0.9506, 0.4989], ["Hf", 0.3675, 0.9066, 0.4914], ["O", 0.1979, 0.3873, 0.8175], ["O", 0.7611, 0.8668, 0.9721], ["Hf", 0.1045, 0.1522, 0.1474], ["O", 0.7001, 0.4653, 0.138], ["O", 0.8721, 0.7126, 0.1377], ["O", 0.368, 0.0351, 0.1289], ["O", 0.3079, 0.0587, 0.5962], ["Hf", 0.2499, 0.6569, 0.3933], ["O", 0.5793, 0.3665, 0.8793], ["O", 0.2784, 0.2325, 0.2425], ["Al", 0.2161, 0.7795, 0.7156], ["O", 0.1311, 0.0183, 0.2444], ["O", 0.6975, 0.6035, 0.7321], ["Hf", 0.4327, 0.0831, 0.7202], ["O", 0.5507, 0.6185, 0.2431], ["O", 0.719, 0.3308, 0.6879], ["O", 0.6064, 0.7601, 0.5648], ["Hf", 0.2187, 0.378, 0.3529], ["O", 0.4992, 0.3915, 0.2366], ["O", 0.2118, 0.8626, 0.8465], ["Hf", 0.3596, 0.8729, 0.2116], ["O", 0.5995, 0.1242, 0.7823]]}, "structure_after_r2scan": {"lattice_angstrom": [[11.2, 0.259, 0.05], [0.259, 11.656, 0.045], [0.05, 0.045, 11.186]], "sites_fractional": [["Hf", 0.176, 0.2427, 0.8501], ["Al", 0.9243, 0.3937, 0.2791], ["O", 0.4702, 0.7883, 0.0706], ["Hf", 0.5796, 0.7169, 0.391], ["O", 0.3171, 0.3055, 0.4755], ["O", 0.4496, 0.5029, 0.6541], ["Hf", 0.9815, 0.0605, 0.839], ["Hf", 0.6803, 0.0049, 0.9004], ["Hf", 0.6599, 0.4513, 0.3156], ["O", 0.9285, 0.3906, 0.1243], ["Hf", 0.9167, 0.6911, 0.3169], ["O", 0.1617, 0.5263, 0.4805], ["O", 0.1232, 0.1252, 0.7294], ["O", 0.3193, 0.6698, 0.224], ["O", 0.0531, 0.5498, 0.0253], ["O", 0.4717, 0.8482, 0.3322], ["O", 0.7017, 0.2377, 0.0965], ["O", 0.1868, 0.2682, 0.0283], ["O", 0.0942, 0.65, 0.2818], ["Hf", 0.7885, 0.3002, 0.5188], ["O", 0.3333, 0.0184, 0.3558], ["O", 0.2707, 0.4525, 0.1827], ["O", 0.5132, 0.9701, 0.589], ["Hf", 0.5716, 0.3735, 0.0536], ["O", 0.9683, 0.9109, 0.9232], ["Hf", 0.0166, 0.5537, 0.5837], ["O", 0.127, 0.0499, 0.97], ["O", 0.3629, 0.511, 0.381], ["O", 0.4318, 0.2585, 0.054], ["O", 0.8827, 0.675, 0.9087], ["O", 0.9462, 0.8709, 0.3299], ["Hf", 0.1706, 0.6552, 0.1035], ["Hf", 0.7154, 0.7312, 0.8556], ["Al", 0.4275, 0.1024, 0.9904], ["O", 0.9408, 0.6754, 0.4974], ["O", 0.1236, 0.6528, 0.7003], ["Hf", 0.5061, 0.6567, 0.6684], ["Hf", 0.846, 0.5482, 0.0594], ["O", 0.9636, 0.1656, 0.1372], ["Al", 0.3847, 0.1281, 0.2658], ["Al", 0.6585, 0.9012, 0.6025], ["Hf", 0.8016, 0.4603, 0.7538], ["O", 0.7009, 0.8913, 0.7535], ["O", 0.3946, 0.7187, 0.4983], ["O", 0.258, 0.8417, 0.0537], ["O", 0.8159, 0.107, 0.9064], ["Al", 0.5497, 0.6546, 0.083], ["O", 0.4444, 0.9683, 0.8722], ["O", 0.5973, 0.5525, 0.4555], ["Hf", 0.4581, 0.3916, 0.5239], ["Al", 0.2999, 0.32, 0.1131], ["O", 0.0521, 0.3554, 0.3541], ["O", 0.4717, 0.2574, 0.6561], ["O", 0.7384, 0.7753, 0.3429], ["Al", 0.6449, 0.1145, 0.1763], ["Al", 0.9106, 0.0165, 0.5482], ["O", 0.8512, 0.5335, 0.2969], ["Al", 0.1236, 0.8919, 0.9757], ["Hf", 0.1191, 0.5498, 0.8563], ["O", 0.6826, 0.6355, 0.0032], ["Al", 0.4138, 0.5269, 0.2203], ["O", 0.5306, 0.1514, 0.273], ["O", 0.971, 0.5098, 0.7571], ["O", 0.9822, 0.9744, 0.6808], ["O", 0.7451, 0.017, 0.2405], ["O", 0.1995, 0.8678, 0.5871], ["O", 0.4656, 0.5293, 0.062], ["O", 0.224, 0.8334, 0.3622], ["O", 0.9952, 0.2347, 0.8883], ["O", 0.6168, 0.3329, 0.4639], ["Hf", 0.3795, 0.809, 0.9058], ["Al", 0.0886, 0.9269, 0.3497], ["O", 0.2469, 0.6417, 0.9368], ["O", 0.8808, 0.4352, 0.5728], ["O", 0.0555, 0.7833, 0.0657], ["O", 0.8014, 0.3265, 0.3399], ["O", 0.0557, 0.0188, 0.4725], ["Hf", 0.8672, 0.2632, 0.0223], ["O", 0.5345, 0.7213, 0.8417], ["Al", 0.5899, 0.2736, 0.7601], ["Al", 0.1395, 0.0147, 0.6166], ["O", 0.8216, 0.4198, 0.9253], ["Al", 0.9023, 0.7958, 0.0114], ["O", 0.3447, 0.1633, 0.8593], ["Al", 0.79, 0.9174, 0.3419], ["O", 0.5783, 0.0621, 0.037], ["O", 0.3582, 0.745, 0.7279], ["O", 0.861, 0.156, 0.5595], ["O", 0.778, 0.9462, 0.504], ["Hf", 0.3628, 0.9102, 0.4918], ["O", 0.1941, 0.4029, 0.8084], ["O", 0.7513, 0.8601, 0.9785], ["Hf", 0.13, 0.1281, 0.13], ["O", 0.7036, 0.4616, 0.1355], ["O", 0.867, 0.7044, 0.1401], ["O", 0.3527, 0.049, 0.1237], ["O", 0.2985, 0.0487, 0.5993], ["Hf", 0.2529, 0.6577, 0.3972], ["O", 0.5821, 0.3618, 0.8811], ["O", 0.2625, 0.2328, 0.2433], ["Al", 0.2055, 0.7765, 0.7101], ["O", 0.1454, 0.9809, 0.2167], ["O", 0.6982, 0.5988, 0.7311], ["Hf", 0.4303, 0.0911, 0.7101], ["O", 0.5573, 0.6198, 0.2412], ["O", 0.7179, 0.3239, 0.6895], ["O", 0.6142, 0.7632, 0.5667], ["Hf", 0.22, 0.3874, 0.3604], ["O", 0.5104, 0.3965, 0.2433], ["O", 0.1991, 0.8612, 0.8382], ["Hf", 0.3394, 0.8831, 0.2077], ["O", 0.598, 0.1226, 0.784]]}, "run_times": ["r²SCAN and HSE06 on the channel's crystal in our DFT code (8 atoms): 44 s on 16 vCPUs (Intel Xeon).", "melt, quench and vibrations of the glass with PET-MAD, 6 runs (112 atoms): 1,629 to 2,533 s each on 4 vCPUs (AMD EPYC).", "r²SCAN relaxation of the glass in our DFT code, 6 runs (112 atoms): 223 to 724 s each on 16 vCPUs (AMD EPYC, Intel Xeon).", "levels of the glass in our DFT code, once with HSE06 and twice with dielectric-dependent PBE0, 6 runs (112 atoms): 414 to 774 s each on 16 vCPUs (AMD EPYC, Intel Xeon).", "melt and quench of the insulator on the channel with PET-MAD, 10 runs (230 atoms): 593 to 1,357 s each on 16 vCPUs (AMD EPYC, Intel Xeon).", "r²SCAN relaxation of the stack in our DFT code, 10 runs (230 atoms): 301 to 715 s each on 16 vCPUs (AMD EPYC, Intel Xeon)."]}